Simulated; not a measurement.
{"formula": "MnCoRh2", "space_group": "P4/mmm", "property": "orbital make-up of the electronic states", "method": {"name": "r²SCAN, with Löwdin's projections of the states", "program": "our DFT code", "known_error": "In our tests on 61 crystals, our DFT code and VASP agreed within 0.05 eV on a centre and 1 point on a share nine times in ten, but another choice of orbitals often changes a share by 10 to 60% of itself, and typically moves a centre by 0.1 eV, or by 0.3 for an early metal's d and 0.7 for a metal's p."}, "notes": ["Our DFT code projects the states on free atoms' orbitals, made orthogonal by Löwdin's method, and our own script averages over energy, so counts and shares are approximate.", "A shell's centre is the mean energy of the middle 80% of its filled states, over all its element's atoms, and its marks are the means around their 10% and 90% points. Its count includes its share of the bonds, so a formally empty shell has one too.", "Energies are from the Fermi level, and states are counted down to −12 eV. A shell may have gaps between its marks, so its centre is a mean and needn't be a level. Weight in a distant band can pull a mark far out, and the centre too.", "Densities of states are of both spins, and are converged to about 5%, except beside narrow peaks and in dips. Those at the Fermi level are averaged over about 0.1 eV, so beside a steep edge they take in its tail.", "The rest of the states lies in shells that aren't named, such as most elements' outer s, or in no orbital, as between the atoms. Most metals' empty p shells aren't projected on, so their neighbours' counts and shares take in part of that weight.", "The remaining notes are on the crystal's structure and ground state.", "r²SCAN puts the magnetic metals Cr, Fe and Co too low in energy beside many of their compounds, so one that has been made can seem unstable, most of all where that element is among its competing phases.", "r²SCAN can give a metal moments that are too large, or that the real one lacks, and can choose the wrong order."], "caution": "The crystal's structure or ground state is in some doubt; see the notes after the results.", "structure": {"cell": {"a": 4.255, "c": 3}, "sites": [["Mn", "1a", 0, 0, 0], ["Co", "1c", 0.5, 0.5, 0], ["Rh", "2e", 0, 0.5, 0.5]], "relaxed_in": "r²SCAN", "starting_structure": "a calculated one from the Alexandria database"}, "values": {"filled_shells": {"Mn 3d": {"electrons_per_atom": 5.5, "centre_eV": -2.66, "lower_mark_eV": -4.8, "upper_mark_eV": -0.9}, "Co 3d": {"electrons_per_atom": 7.5, "centre_eV": -3.36, "lower_mark_eV": -5.2, "upper_mark_eV": -1.1}, "Rh 4d": {"electrons_per_atom": 8.4, "centre_eV": -2.77, "lower_mark_eV": -4.9, "upper_mark_eV": -0.9}}, "states_at_the_fermi_level_per_eV_per_atom": 0.62, "mean_states_per_eV_per_atom_in_ranges_from_the_fermi_level": {"−1.5 to 0 eV": 1.08, "−0.3 to 0 eV": 0.73, "0 to 0.3 eV": 0.58, "0 to 1.5 eV": 0.79}, "shares_at_the_fermi_level_percent": {"Rh 4d": 46, "Co 3d": 30, "Mn 3d": 13, "the rest": 11}, "states_at_the_fermi_level_per_eV_per_atom_of_its_element": {"Mn 3d": 0.32, "Co 3d": 0.75, "Rh 4d": 0.57}}, "ground_state": {"method": "r²SCAN", "program": "our DFT code", "energy_above_hull_meV_per_atom": 20, "magnetic_order": "ferromagnetic"}, "notes_on_the_results": {"notes": ["Within 1.5 eV of the Fermi level the density of states, per eV and atom and averaged over about 0.1 eV, is highest (1.83) at the lower end of that range. Within 1.5 eV of the Fermi level it is lowest (0.39) at the upper end of that range.", "The remaining notes are on the crystal's structure and ground state.", "The crystal's relaxation moved far from the starting structure.", "The ground state leaves out spin–orbit coupling, which is strong on Rh, and can change or remove the moments, and with them the order and any gap."]}, "run_times": {"this_property": ["Our DFT code, r²SCAN single point with density of states (4 atoms, 768 k-points, 5,632-point k-mesh for the density of states, spin-polarised): 1.8 min on 4 vCPUs (Intel Xeon)."]}}